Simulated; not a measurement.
{"series": "On fluorinated wurtzite ZnO(10-10), with 11.9 F per nm², one Zn atom takes one hfac after another", "what_changes": "their number", "about": "These values are gathered from the members' own records, and the series may have further members that aren't given here. A pair of members is compared in the methods that have both. The methods disagree on it if two put it in opposite orders, each by more than any stated margin, and it's otherwise too close to tell if one is within that margin. Signs are counted likewise. A percentage is null where the mean size is within the margin. Agreement between methods doesn't show that they're right.", "quantities": [{"quantity": "the energy to take up the last ligand from its acid, in eV", "methods_and_checks": ["A model of a step in thermal atomic layer etching. Materials and reagents are varied systematically, so this pair needn't be a known or workable etch. Each value is the energy of its equation's right side less the left, so a large positive one is a very unfavourable step. What isn't in square brackets is a gas. Each gas is the one written molecule, though some would condense or form dimers, as those of Al and Ga do strongly. Plane-wave PAW DFT, with no zero-point terms. Learned potentials proposed the structures, r²SCAN+rVV10 converged them, and any other method is a single point on those. RPBE has no dispersion term, so can put a state that dispersion binds, as it does a large adsorbed molecule, far too high. This sort missed our check against the temperatures at which chlorosilanes and TiCl₄ begin to etch fluoride powders, which tests only an order. Over 17 cases, the energy of an atom's whole removal from one flat face in r²SCAN+rVV10 put 28 of 38 like pairs (74%) in the measured order, where the mark was 75% and chance gives 50%. Those cases rest on seven slabs, and no other ligand or sort of surface was tested. With two or more ligands on the atom, one search alone can miss a far lower form. "], "members": [{"member": "1", "note": "[surface] + Hhfac → [Zn with 1 hfac] + HF. With 1 hfac, 1 of the surface's own O has changed site. That state's energy includes this, on which the methods can differ much. hfac is hexafluoroacetylacetonate. The whole face can rebuild to a lower form.", "r²SCAN+rVV10": -0.71, "HSE06-D3(BJ)": -0.44, "rev-vdW-DF2": -0.3, "RPBE": 0.77, "ωB97M-V": -0.74}, {"member": "2", "note": "[Zn with 1 hfac] + Hhfac → [Zn with 2 hfac] + HF. With 1 hfac, 1 of the surface's own O has changed site. That state's energy includes this, on which the methods can differ much. With 2 hfac, 1 of the surface's own O has changed site. That state's energy includes this, on which the methods can differ much. hfac is hexafluoroacetylacetonate. The whole face can rebuild to a lower form. Its own record lists a doubt.", "r²SCAN+rVV10": -0.36, "HSE06-D3(BJ)": -0.18, "rev-vdW-DF2": -0.08, "RPBE": 1.37, "ωB97M-V": -0.36}], "agreement": {"margin": 0.03, "all methods but RPBE": {"on_each_member's_sign": {"agree": 2, "disagree": 0}, "on_each_pair's_order": {"agree": 1, "disagree": 0}}, "all methods": {"on_each_member's_sign": {"agree": 0, "disagree": 2}, "on_each_pair's_order": {"agree": 1, "disagree": 0}}, "HSE06-D3(BJ) against r²SCAN+rVV10": {"on_each_member's_sign": {"agree": 2, "disagree": 0}, "on_each_pair's_order": {"agree": 1, "disagree": 0}, "mean_difference": 0.225, "mean_absolute_difference_as_percent_of_the_mean_size": 42.1, "mean_absolute_difference_in_changes_between_members_as_percent_of_their_mean_size": 25.7}, "rev-vdW-DF2 against r²SCAN+rVV10": {"on_each_member's_sign": {"agree": 2, "disagree": 0}, "on_each_pair's_order": {"agree": 1, "disagree": 0}, "mean_difference": 0.345, "mean_absolute_difference_as_percent_of_the_mean_size": 64.5, "mean_absolute_difference_in_changes_between_members_as_percent_of_their_mean_size": 37.1}, "ωB97M-V against r²SCAN+rVV10": {"on_each_member's_sign": {"agree": 2, "disagree": 0}, "on_each_pair's_order": {"agree": 1, "disagree": 0}, "mean_difference": -0.015, "mean_absolute_difference_as_percent_of_the_mean_size": 2.8, "mean_absolute_difference_in_changes_between_members_as_percent_of_their_mean_size": 8.6}, "RPBE against r²SCAN+rVV10": {"on_each_member's_sign": {"agree": 0, "disagree": 2}, "on_each_pair's_order": {"agree": 1, "disagree": 0}, "mean_difference": 1.6, "mean_absolute_difference_as_percent_of_the_mean_size": 300.0, "mean_absolute_difference_in_changes_between_members_as_percent_of_their_mean_size": 71.4}}}, {"quantity": "the energy for the atom to leave with its ligands, in eV", "methods_and_checks": ["A model of a step in thermal atomic layer etching. Materials and reagents are varied systematically, so this pair needn't be a known or workable etch. Each value is the energy of its equation's right side less the left, so a large positive one is a very unfavourable step. What isn't in square brackets is a gas. Each gas is the one written molecule, though some would condense or form dimers, as those of Al and Ga do strongly. Plane-wave PAW DFT, with no zero-point terms. Learned potentials proposed the structures, r²SCAN+rVV10 converged them, and any other method is a single point on those. RPBE has no dispersion term, so can put a state that dispersion binds, as it does a large adsorbed molecule, far too high. This sort missed our check against the temperatures at which chlorosilanes and TiCl₄ begin to etch fluoride powders, which tests only an order. Over 17 cases, the energy of an atom's whole removal from one flat face in r²SCAN+rVV10 put 28 of 38 like pairs (74%) in the measured order, where the mark was 75% and chance gives 50%. Those cases rest on seven slabs, and no other ligand or sort of surface was tested. With two or more ligands on the atom, one search alone can miss a far lower form. "], "members": [{"member": "1", "note": "[Zn with 1 hfac] → [vacancy] + ZnF(hfac). With 1 hfac, 1 of the surface's own O has changed site. That state's energy includes this, on which the methods can differ much. Around the vacancy, 1 of the surface's own O has changed site. That state's energy includes this, on which the methods can differ much. The whole face can rebuild to a lower form.", "r²SCAN+rVV10": 2.95, "HSE06-D3(BJ)": 2.51, "rev-vdW-DF2": 2.16, "RPBE": 0.4, "ωB97M-V": 2.88}, {"member": "2", "note": "[Zn with 2 hfac] → [vacancy] + Zn(hfac)₂. With 2 hfac, 1 of the surface's own O has changed site. That state's energy includes this, on which the methods can differ much. Around the vacancy, 1 of the surface's own O has changed site. That state's energy includes this, on which the methods can differ much. The whole face can rebuild to a lower form. Its own record lists a doubt.", "r²SCAN+rVV10": 2.5, "HSE06-D3(BJ)": 1.91, "rev-vdW-DF2": 1.59, "RPBE": -1.46, "ωB97M-V": 2.45}], "agreement": {"margin": 0.03, "all methods but RPBE": {"on_each_member's_sign": {"agree": 2, "disagree": 0}, "on_each_pair's_order": {"agree": 1, "disagree": 0}}, "all methods": {"on_each_member's_sign": {"agree": 1, "disagree": 1}, "on_each_pair's_order": {"agree": 1, "disagree": 0}}, "HSE06-D3(BJ) against r²SCAN+rVV10": {"on_each_member's_sign": {"agree": 2, "disagree": 0}, "on_each_pair's_order": {"agree": 1, "disagree": 0}, "mean_difference": -0.515, "mean_absolute_difference_as_percent_of_the_mean_size": 18.9, "mean_absolute_difference_in_changes_between_members_as_percent_of_their_mean_size": 33.3}, "rev-vdW-DF2 against r²SCAN+rVV10": {"on_each_member's_sign": {"agree": 2, "disagree": 0}, "on_each_pair's_order": {"agree": 1, "disagree": 0}, "mean_difference": -0.85, "mean_absolute_difference_as_percent_of_the_mean_size": 31.2, "mean_absolute_difference_in_changes_between_members_as_percent_of_their_mean_size": 26.7}, "ωB97M-V against r²SCAN+rVV10": {"on_each_member's_sign": {"agree": 2, "disagree": 0}, "on_each_pair's_order": {"agree": 1, "disagree": 0}, "mean_difference": -0.06, "mean_absolute_difference_as_percent_of_the_mean_size": 2.2, "mean_absolute_difference_in_changes_between_members_as_percent_of_their_mean_size": 4.4}, "RPBE against r²SCAN+rVV10": {"on_each_member's_sign": {"agree": 1, "disagree": 1}, "on_each_pair's_order": {"agree": 1, "disagree": 0}, "mean_difference": -3.25, "mean_absolute_difference_as_percent_of_the_mean_size": 119.4, "mean_absolute_difference_in_changes_between_members_as_percent_of_their_mean_size": 313.3}}}, {"quantity": "the energy of the whole removal from this site, in eV", "methods_and_checks": ["A model of a step in thermal atomic layer etching. Materials and reagents are varied systematically, so this pair needn't be a known or workable etch. Each value is the energy of its equation's right side less the left, so a large positive one is a very unfavourable step. What isn't in square brackets is a gas. Each gas is the one written molecule, though some would condense or form dimers, as those of Al and Ga do strongly. Plane-wave PAW DFT, with no zero-point terms. Learned potentials proposed the structures, r²SCAN+rVV10 converged them, and any other method is a single point on those. RPBE has no dispersion term, so can put a state that dispersion binds, as it does a large adsorbed molecule, far too high. This sort missed our check against the temperatures at which chlorosilanes and TiCl₄ begin to etch fluoride powders, which tests only an order. Over 17 cases, the energy of an atom's whole removal from one flat face in r²SCAN+rVV10 put 28 of 38 like pairs (74%) in the measured order, where the mark was 75% and chance gives 50%. Those cases rest on seven slabs, and no other ligand or sort of surface was tested. With two or more ligands on the atom, one search alone can miss a far lower form. "], "members": [{"member": "1", "note": "[surface] + Hhfac → [vacancy] + ZnF(hfac) + HF. Around the vacancy, 1 of the surface's own O has changed site. That state's energy includes this, on which the methods can differ much. The whole face can rebuild to a lower form.", "r²SCAN+rVV10": 2.25, "HSE06-D3(BJ)": 2.07, "rev-vdW-DF2": 1.86, "RPBE": 1.17, "ωB97M-V": 2.14}, {"member": "2", "note": "[surface] + 2 Hhfac → [vacancy] + Zn(hfac)₂ + 2 HF. Around the vacancy, 1 of the surface's own O has changed site. That state's energy includes this, on which the methods can differ much. The whole face can rebuild to a lower form. Its own record lists a doubt.", "r²SCAN+rVV10": 1.43, "HSE06-D3(BJ)": 1.28, "rev-vdW-DF2": 1.21, "RPBE": 0.69, "ωB97M-V": 1.35}], "agreement": {"margin": 0.03, "all methods but RPBE": {"on_each_member's_sign": {"agree": 2, "disagree": 0}, "on_each_pair's_order": {"agree": 1, "disagree": 0}}, "all methods": {"on_each_member's_sign": {"agree": 2, "disagree": 0}, "on_each_pair's_order": {"agree": 1, "disagree": 0}}, "HSE06-D3(BJ) against r²SCAN+rVV10": {"on_each_member's_sign": {"agree": 2, "disagree": 0}, "on_each_pair's_order": {"agree": 1, "disagree": 0}, "mean_difference": -0.165, "mean_absolute_difference_as_percent_of_the_mean_size": 9.0, "mean_absolute_difference_in_changes_between_members_as_percent_of_their_mean_size": 3.7}, "rev-vdW-DF2 against r²SCAN+rVV10": {"on_each_member's_sign": {"agree": 2, "disagree": 0}, "on_each_pair's_order": {"agree": 1, "disagree": 0}, "mean_difference": -0.305, "mean_absolute_difference_as_percent_of_the_mean_size": 16.6, "mean_absolute_difference_in_changes_between_members_as_percent_of_their_mean_size": 20.7}, "ωB97M-V against r²SCAN+rVV10": {"on_each_member's_sign": {"agree": 2, "disagree": 0}, "on_each_pair's_order": {"agree": 1, "disagree": 0}, "mean_difference": -0.095, "mean_absolute_difference_as_percent_of_the_mean_size": 5.2, "mean_absolute_difference_in_changes_between_members_as_percent_of_their_mean_size": 3.7}, "RPBE against r²SCAN+rVV10": {"on_each_member's_sign": {"agree": 2, "disagree": 0}, "on_each_pair's_order": {"agree": 1, "disagree": 0}, "mean_difference": -0.91, "mean_absolute_difference_as_percent_of_the_mean_size": 49.5, "mean_absolute_difference_in_changes_between_members_as_percent_of_their_mean_size": 41.5}}}]}